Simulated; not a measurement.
{"material": "amorphous Hf₀.₉Mg₀.₁O₁.₉ on SiGe₃", "family": "amorphous insulators on silicon, germanium and other cubic channels", "design": {"channel": "SiGe3", "host": "Hf", "guest": "Mg", "share": 0.1, "nitrogen": 0}, "what": "one periodic stack of partly crystallised Hf₀.₉Mg₀.₁O₁.₉ and SiGe₃(001), with two interfaces", "formula": "Hf37Mg4Ge64O94Si24", "method": "A stack is periodic, with two abrupt interfaces on SiGe₃(001), and has no native oxide, interlayer, hydrogen or fixed charge. The insulator has just enough extra anions to take the electrons of the faces' cut bonds. The channel is an unstrained, ordered cell of eight atoms, and not a random alloy. The insulator was melted and quenched between the faces by the learned potential PET-MAD, with every mass set to 25 u, under restraints that keep the channel whole, its back bonds free of anions, the anions apart and the film unpolarised. Then r²SCAN relaxed it for up to about eight steps at one k-point, with the channel's inner planes held, and lined up the two sides by the potentials at their atoms. The insulator's edges are medians over 6 cells of the glass alone, which PET-MAD quenched and r²SCAN relaxed. They are from PBE0 with 1/ε∞ of exact exchange, in one snapshot of PET-MAD's zero-point and 300 K vibrations. The channel's edges are HSE06's at r²SCAN's lattice, with the valence edge raised as spin–orbit coupling raises r²SCAN's. The code is our DFT code, but for the channel's lattice and spin–orbit shift and the glass's ε∞, which are VASP's.", "check_against_measurements": {"summary": "This method failed its check, against internal photoemission from one group on 12 channels and photoemission from seven groups on silicon. Between channels, a change in the insulator's conduction edge over the channel's valence edge was 0.68 eV off (root mean square), where 0.5 was allowed and predicting no change gives 0.70. A change of insulator was 0.69 eV off for electrons, against 0.64, and 0.87 for holes, against 0.92. Without silica, both were about twice as far off as predicting no change. Against internal photoemission, the conduction edges of insulators other than silica lay 0.5 eV too low on silicon, on average, and 0.5 eV too high on germanium. Barriers for holes were 0.7 eV too high on average, and Al₂O₃'s and HfO₂'s on silicon 0.9 to 2.3 eV too high. Nine of the alloy channels weren't compared, SiGe among them. The channel's gap, which the barrier for electrons subtracts, is unchecked, as are the density, the permittivity and the bonds.", "properties": {}}, "caveats": ["The potential feels no long-range field, and it sets where the ions near the interface end up, and so the interface's dipole. Melting eight pairs again in r²SCAN moved their mean barriers by up to 0.7 eV, and the standard errors leave that out.", "A stack has a gap if r²SCAN gives it over 0.3 eV at its one k-point. The others are averaged in, and the mean is unsound if they are the majority.", "By our own rule, a cell is partly crystallised if its cations' strongest Bragg peak is over half a perfect crystal's. Glassy ones have 0.15 to 0.4 of it, and some lie between.", "The hybrid's gaps of these glasses can miss those of real films by about 2 eV either way. Silica's is 9.9 eV against a measured 8.9 (Afanas'ev and Stesmans, 2000)."], "this_stack": {"electron_barrier_ev": 2.026, "hole_barrier_ev": 3.15, "r2scan_gap_at_one_k_point_ev": 1.219}, "mean_of_all_stacks": {"electron_barrier_ev": 2.287, "hole_barrier_ev": 2.888, "percent_with_a_gap": 90.0}, "partly_crystallised": true, "strongest_bragg_peak_of_the_cations": 0.518, "mean_atom_of_the_channel_faces": {"bonds_to_insulator_anions": 2.0, "bonds_to_insulator_cations": 0.0, "bonds_along_the_face": 0.0, "share_with_under_four_bonds": 0.0}, "largest_force_left_ev_angstrom": 0.123, "quench_ps": 13.8, "structure_from_learned_potential": {"lattice_angstrom": [[11.229, 0.0, 0.0], [0.0, 11.229, 0.0], [0.0, 0.0, 30.174]], "sites_fractional": [["Ge", 0.9877, 0.966, 0.4741], ["Ge", 0.2731, 0.2786, 0.4731], ["Ge", 0.0302, 0.5016, 0.4672], ["Ge", 0.2468, 0.7285, 0.4593], ["Ge", 0.5263, 0.9946, 0.4634], ["Ge", 0.7187, 0.2231, 0.4652], ["Ge", 0.4905, 0.4883, 0.4667], ["Ge", 0.7611, 0.754, 0.457], ["Ge", 0.3683, 0.1158, 0.4261], ["Ge", 0.3821, 0.6155, 0.4149], ["Ge", 0.8784, 0.1177, 0.4248], ["Ge", 0.8808, 0.607, 0.4192], ["Si", 0.1381, 0.3713, 0.4184], ["Si", 0.1251, 0.8725, 0.4201], ["Si", 0.6227, 0.3714, 0.4189], ["Si", 0.6335, 0.8755, 0.4113], ["Si", 0.2464, 0.9984, 0.3753], ["Si", 0.2496, 0.4972, 0.3712], ["Si", 0.7579, 0.0035, 0.3718], ["Si", 0.7469, 0.4929, 0.3735], ["Ge", 0.0019, 0.2481, 0.3759], ["Ge", 0.9999, 0.7475, 0.3736], ["Ge", 0.4935, 0.2453, 0.375], ["Ge", 0.5018, 0.7502, 0.371], ["Ge", 0.1264, 0.1236, 0.3256], ["Ge", 0.3736, 0.3764, 0.3256], ["Ge", 0.1264, 0.6236, 0.3256], ["Ge", 0.3736, 0.8764, 0.3256], ["Ge", 0.6264, 0.1236, 0.3256], ["Ge", 0.8736, 0.3764, 0.3256], ["Ge", 0.6264, 0.6236, 0.3256], ["Ge", 0.8736, 0.8764, 0.3256], ["Ge", 0.0014, 0.9986, 0.2781], ["Ge", 0.2486, 0.2514, 0.2781], ["Ge", 0.0014, 0.4986, 0.2781], ["Ge", 0.2486, 0.7514, 0.2781], ["Ge", 0.5014, 0.9986, 0.2781], ["Ge", 0.7486, 0.2514, 0.2781], ["Ge", 0.5014, 0.4986, 0.2781], ["Ge", 0.7486, 0.7514, 0.2781], ["Ge", 0.3736, 0.1236, 0.2316], ["Ge", 0.3736, 0.6236, 0.2316], ["Ge", 0.8736, 0.1236, 0.2316], ["Ge", 0.8736, 0.6236, 0.2316], ["Si", 0.1264, 0.3764, 0.2315], ["Si", 0.1264, 0.8764, 0.2315], ["Si", 0.6264, 0.3764, 0.2315], ["Si", 0.6264, 0.8764, 0.2315], ["Si", 0.2486, 0.9986, 0.1861], ["Si", 0.2486, 0.4986, 0.1861], ["Si", 0.7486, 0.9986, 0.1861], ["Si", 0.7486, 0.4986, 0.1861], ["Ge", 0.0014, 0.2514, 0.1861], ["Ge", 0.0014, 0.7514, 0.1861], ["Ge", 0.5014, 0.2514, 0.1861], ["Ge", 0.5014, 0.7514, 0.1861], ["Ge", 0.1264, 0.1236, 0.1396], ["Ge", 0.3736, 0.3764, 0.1396], ["Ge", 0.1264, 0.6236, 0.1396], ["Ge", 0.3736, 0.8764, 0.1396], ["Ge", 0.6264, 0.1236, 0.1396], ["Ge", 0.8736, 0.3764, 0.1396], ["Ge", 0.6264, 0.6236, 0.1396], ["Ge", 0.8736, 0.8764, 0.1396], ["Ge", 0.9955, 0.0063, 0.0938], ["Ge", 0.2484, 0.253, 0.0905], ["Ge", 0.0034, 0.4974, 0.0892], ["Ge", 0.2485, 0.7537, 0.0915], ["Ge", 0.5005, 0.0009, 0.0889], ["Ge", 0.7472, 0.2531, 0.0883], ["Ge", 0.5045, 0.4959, 0.0912], ["Ge", 0.7504, 0.7506, 0.0927], ["Ge", 0.3669, 0.1243, 0.0421], ["Ge", 0.3756, 0.6236, 0.0467], ["Ge", 0.8723, 0.1208, 0.0422], ["Ge", 0.8747, 0.6265, 0.0454], ["Si", 0.135, 0.3818, 0.0406], ["Si", 0.1263, 0.8913, 0.0505], ["Si", 0.6277, 0.38, 0.0401], ["Si", 0.6348, 0.8767, 0.045], ["Si", 0.2224, 0.0165, 0.998], ["Si", 0.2818, 0.49, 0.996], ["Si", 0.7828, 0.9636, 0.9985], ["Si", 0.731, 0.5319, 0.9989], ["Ge", 0.0255, 0.2288, 0.9981], ["Ge", 0.9992, 0.7723, 0.0051], ["Ge", 0.4751, 0.2705, 0.9965], ["Ge", 0.5191, 0.7345, 0.001], ["O", 0.1442, 0.6123, 0.4794], ["O", 0.6408, 0.2517, 0.6975], ["Hf", 0.6451, 0.1382, 0.9188], ["Hf", 0.6667, 0.4435, 0.7206], ["O", 0.3741, 0.3238, 0.7851], ["O", 0.0034, 0.4386, 0.6257], ["O", 0.295, 0.7525, 0.5141], ["O", 0.0105, 0.4383, 0.5195], ["Hf", 0.9848, 0.644, 0.7536], ["O", 0.0918, 0.7405, 0.9591], ["O", 0.3682, 0.6555, 0.7714], ["O", 0.1867, 0.8375, 0.874], ["O", 0.8103, 0.491, 0.9578], ["O", 0.9958, 0.6953, 0.5421], ["O", 0.617, 0.1115, 0.4846], ["O", 0.6864, 0.8555, 0.5728], ["O", 0.7163, 0.737, 0.8961], ["O", 0.8536, 0.6777, 0.6109], ["O", 0.8853, 0.5567, 0.8022], ["O", 0.9931, 0.2269, 0.5775], ["Hf", 0.5538, 0.7837, 0.888], ["O", 0.1494, 0.7167, 0.7295], ["Hf", 0.8356, 0.201, 0.7022], ["O", 0.9535, 0.6056, 0.6871], ["Hf", 0.0399, 0.4713, 0.8282], ["O", 0.9466, 0.3291, 0.8603], ["O", 0.7431, 0.4864, 0.8702], ["O", 0.2097, 0.5151, 0.5736], ["O", 0.9874, 0.2775, 0.9422], ["O", 0.5314, 0.5598, 0.5165], ["O", 0.7644, 0.2974, 0.5129], ["O", 0.8865, 0.8714, 0.9838], ["Hf", 0.3062, 0.9075, 0.6205], ["Hf", 0.3205, 0.2231, 0.8376], ["O", 0.3811, 0.089, 0.6264], ["O", 0.6252, 0.6229, 0.9841], ["O", 0.6005, 0.6248, 0.5919], ["O", 0.4641, 0.8171, 0.6049], ["O", 0.1318, 0.2972, 0.8165], ["O", 0.0152, 0.2355, 0.6909], ["O", 0.7514, 0.0405, 0.8169], ["O", 0.7125, 0.8297, 0.6655], ["O", 0.0284, 0.8864, 0.6811], ["O", 0.1886, 0.0736, 0.7135], ["Hf", 0.5297, 0.1898, 0.6386], ["Hf", 0.5442, 0.7171, 0.7803], ["O", 0.2058, 0.2657, 0.5251], ["O", 0.4804, 0.8423, 0.8257], ["Hf", 0.0943, 0.1888, 0.7582], ["O", 0.8836, 0.8012, 0.8289], ["O", 0.3745, 0.3889, 0.9772], ["Hf", 0.8137, 0.2382, 0.5726], ["O", 0.4811, 0.1499, 0.8302], ["O", 0.2231, 0.1035, 0.8786], ["Hf", 0.8239, 0.3581, 0.9138], ["Hf", 0.0761, 0.4102, 0.6876], ["O", 0.4572, 0.7671, 0.9463], ["Hf", 0.5764, 0.0024, 0.8186], ["O", 0.4667, 0.4101, 0.8672], ["O", 0.8243, 0.0632, 0.5565], ["Hf", 0.8705, 0.8085, 0.552], ["O", 0.1332, 0.1187, 0.9764], ["Hf", 0.3185, 0.6843, 0.7072], ["O", 0.2327, 0.5113, 0.8313], ["O", 0.7862, 0.0228, 0.7236], ["O", 0.1997, 0.785, 0.6001], ["O", 0.8277, 0.1415, 0.6405], ["Hf", 0.3217, 0.4862, 0.8894], ["Hf", 0.5601, 0.7513, 0.5441], ["O", 0.4881, 0.3645, 0.6154], ["Hf", 0.1455, 0.9038, 0.727], ["O", 0.6849, 0.5726, 0.6743], ["O", 0.9842, 0.5594, 0.8831], ["Hf", 0.3755, 0.4243, 0.6621], ["O", 0.0202, 0.9444, 0.5306], ["O", 0.4979, 0.2, 0.9449], ["Hf", 0.6079, 0.4611, 0.8312], ["Hf", 0.1092, 0.3661, 0.5679], ["O", 0.4202, 0.6058, 0.6583], ["Hf", 0.8458, 0.6501, 0.8618], ["O", 0.0013, 0.0897, 0.8547], ["O", 0.7384, 0.2544, 0.9553], ["O", 0.5067, 0.884, 0.5042], ["O", 0.2422, 0.5161, 0.699], ["O", 0.9137, 0.206, 0.7667], ["O", 0.7176, 0.0125, 0.9557], ["Hf", 0.2468, 0.7136, 0.8223], ["Mg", 0.5907, 0.4598, 0.5719], ["O", 0.5957, 0.0273, 0.657], ["Hf", 0.8938, 0.7845, 0.6653], ["O", 0.3957, 0.373, 0.4866], ["O", 0.7231, 0.7129, 0.5122], ["Hf", 0.732, 0.0018, 0.6084], ["O", 0.273, 0.9244, 0.9616], ["O", 0.8974, 0.9045, 0.6105], ["O", 0.5326, 0.0598, 0.7511], ["O", 0.8635, 0.8616, 0.4813], ["O", 0.6642, 0.8579, 0.7751], ["O", 0.5836, 0.9685, 0.885], ["Hf", 0.5734, 0.7061, 0.6478], ["Hf", 0.4986, 0.2421, 0.7487], ["Mg", 0.8502, 0.1857, 0.828], ["O", 0.0612, 0.4715, 0.7555], ["O", 0.2947, 0.8574, 0.684], ["O", 0.1956, 0.3051, 0.7246], ["O", 0.2132, 0.3352, 0.6375], ["O", 0.0841, 0.6623, 0.8106], ["O", 0.3384, 0.6723, 0.8802], ["Hf", 0.631, 0.941, 0.713], ["O", 0.0297, 0.9834, 0.7752], ["Hf", 0.8416, 0.5137, 0.6364], ["O", 0.2599, 0.5659, 0.9497], ["Mg", 0.2489, 0.4343, 0.7655], ["O", 0.5562, 0.6351, 0.8422], ["Hf", 0.8537, 0.9205, 0.7829], ["Mg", 0.0095, 0.0457, 0.5856], ["Hf", 0.2354, 0.1638, 0.6596], ["O", 0.3979, 0.2388, 0.6881], ["O", 0.7512, 0.4041, 0.5965], ["O", 0.6403, 0.565, 0.7705], ["O", 0.6327, 0.3369, 0.7801], ["Hf", 0.1462, 0.9858, 0.8354], ["O", 0.5119, 0.7722, 0.7135], ["O", 0.2361, 0.3299, 0.8913], ["Hf", 0.1666, 0.6714, 0.5521], ["O", 0.8323, 0.3912, 0.6958], ["O", 0.7263, 0.2399, 0.8715], ["O", 0.4894, 0.4269, 0.7142], ["Hf", 0.2476, 0.7677, 0.9319], ["O", 0.2341, 0.1077, 0.7963], ["O", 0.2303, 0.8697, 0.79], ["O", 0.6404, 0.164, 0.5889], ["O", 0.8781, 0.7835, 0.7368], ["Hf", 0.0828, 0.2243, 0.887], ["O", 0.1673, 0.0384, 0.6189]]}, "structure_after_r2scan": {"lattice_angstrom": [[11.229, 0.0, 0.0], [0.0, 11.229, 0.0], [0.0, 0.0, 30.174]], "sites_fractional": [["Ge", 0.9881, 0.9685, 0.4717], ["Ge", 0.2671, 0.2833, 0.4727], ["Ge", 0.0286, 0.5143, 0.4664], ["Ge", 0.2561, 0.7323, 0.4615], ["Ge", 0.5233, 0.005, 0.4606], ["Ge", 0.7209, 0.2247, 0.4624], ["Ge", 0.4876, 0.4854, 0.4637], ["Ge", 0.7589, 0.7681, 0.4581], ["Ge", 0.3633, 0.1212, 0.4257], ["Ge", 0.3817, 0.6178, 0.414], ["Ge", 0.8787, 0.1165, 0.4235], ["Ge", 0.8754, 0.6166, 0.4207], ["Si", 0.1348, 0.3789, 0.4189], ["Si", 0.1284, 0.8731, 0.4212], ["Si", 0.6244, 0.3729, 0.4178], ["Si", 0.6324, 0.883, 0.4111], ["Si", 0.2467, 0.9991, 0.3746], ["Si", 0.2493, 0.4991, 0.3705], ["Si", 0.7587, 0.0052, 0.3705], ["Si", 0.7487, 0.496, 0.3731], ["Ge", 0.0024, 0.2499, 0.3753], ["Ge", 0.0025, 0.7485, 0.374], ["Ge", 0.4932, 0.247, 0.3746], ["Ge", 0.5042, 0.7524, 0.3706], ["Ge", 0.1264, 0.1236, 0.3256], ["Ge", 0.3736, 0.3764, 0.3256], ["Ge", 0.1264, 0.6236, 0.3256], ["Ge", 0.3736, 0.8764, 0.3256], ["Ge", 0.6264, 0.1236, 0.3256], ["Ge", 0.8736, 0.3764, 0.3256], ["Ge", 0.6264, 0.6236, 0.3256], ["Ge", 0.8736, 0.8764, 0.3256], ["Ge", 0.0014, 0.9986, 0.2781], ["Ge", 0.2486, 0.2514, 0.2781], ["Ge", 0.0014, 0.4986, 0.2781], ["Ge", 0.2486, 0.7514, 0.2781], ["Ge", 0.5014, 0.9986, 0.2781], ["Ge", 0.7486, 0.2514, 0.2781], ["Ge", 0.5014, 0.4986, 0.2781], ["Ge", 0.7486, 0.7514, 0.2781], ["Ge", 0.3736, 0.1236, 0.2316], ["Ge", 0.3736, 0.6236, 0.2316], ["Ge", 0.8736, 0.1236, 0.2316], ["Ge", 0.8736, 0.6236, 0.2316], ["Si", 0.1264, 0.3764, 0.2315], ["Si", 0.1264, 0.8764, 0.2315], ["Si", 0.6264, 0.3764, 0.2315], ["Si", 0.6264, 0.8764, 0.2315], ["Si", 0.2486, 0.9986, 0.1861], ["Si", 0.2486, 0.4986, 0.1861], ["Si", 0.7486, 0.9986, 0.1861], ["Si", 0.7486, 0.4986, 0.1861], ["Ge", 0.0014, 0.2514, 0.1861], ["Ge", 0.0014, 0.7514, 0.1861], ["Ge", 0.5014, 0.2514, 0.1861], ["Ge", 0.5014, 0.7514, 0.1861], ["Ge", 0.1264, 0.1236, 0.1396], ["Ge", 0.3736, 0.3764, 0.1396], ["Ge", 0.1264, 0.6236, 0.1396], ["Ge", 0.3736, 0.8764, 0.1396], ["Ge", 0.6264, 0.1236, 0.1396], ["Ge", 0.8736, 0.3764, 0.1396], ["Ge", 0.6264, 0.6236, 0.1396], ["Ge", 0.8736, 0.8764, 0.1396], ["Ge", 0.9933, 0.0081, 0.094], ["Ge", 0.2461, 0.2531, 0.0905], ["Ge", 0.0008, 0.4987, 0.0898], ["Ge", 0.2461, 0.7548, 0.0925], ["Ge", 0.4989, 0.0012, 0.0898], ["Ge", 0.7452, 0.2538, 0.0891], ["Ge", 0.5013, 0.4978, 0.0912], ["Ge", 0.7486, 0.751, 0.0928], ["Ge", 0.3634, 0.1212, 0.0424], ["Ge", 0.3683, 0.6247, 0.0462], ["Ge", 0.8663, 0.1211, 0.042], ["Ge", 0.8705, 0.6251, 0.0448], ["Si", 0.129, 0.3815, 0.0403], ["Si", 0.122, 0.8891, 0.0512], ["Si", 0.6234, 0.3791, 0.0407], ["Si", 0.6293, 0.8757, 0.0451], ["Si", 0.2157, 0.0147, 0.9992], ["Si", 0.2756, 0.4886, 0.9962], ["Si", 0.7758, 0.9637, 0.9991], ["Si", 0.723, 0.5313, 0.9996], ["Ge", 0.0186, 0.2287, 0.9985], ["Ge", 0.9928, 0.7741, 0.0061], ["Ge", 0.4697, 0.27, 0.9983], ["Ge", 0.5123, 0.7341, 0.0012], ["O", 0.1417, 0.6262, 0.4809], ["O", 0.6165, 0.2576, 0.6938], ["Hf", 0.6329, 0.1355, 0.9195], ["Hf", 0.6388, 0.4509, 0.7179], ["O", 0.3526, 0.3184, 0.7838], ["O", 0.9805, 0.4428, 0.6254], ["O", 0.3129, 0.7366, 0.5177], ["O", 0.0102, 0.4583, 0.5203], ["Hf", 0.9613, 0.6477, 0.7524], ["O", 0.0847, 0.7391, 0.9598], ["O", 0.3476, 0.6638, 0.7705], ["O", 0.1692, 0.8388, 0.8737], ["O", 0.7971, 0.4911, 0.9569], ["O", 0.9867, 0.7072, 0.5451], ["O", 0.6158, 0.1185, 0.483], ["O", 0.6544, 0.8583, 0.5729], ["O", 0.7019, 0.7375, 0.8992], ["O", 0.8214, 0.6736, 0.61], ["O", 0.8625, 0.5584, 0.8009], ["O", 0.9783, 0.2376, 0.5764], ["Hf", 0.5418, 0.786, 0.8879], ["O", 0.1255, 0.7195, 0.7275], ["Hf", 0.811, 0.2049, 0.7007], ["O", 0.928, 0.6115, 0.6857], ["Hf", 0.0177, 0.475, 0.8263], ["O", 0.9286, 0.3333, 0.8601], ["O", 0.7243, 0.4853, 0.8694], ["O", 0.198, 0.5233, 0.5816], ["O", 0.9749, 0.2743, 0.9421], ["O", 0.5196, 0.5612, 0.5135], ["O", 0.7674, 0.2995, 0.5102], ["O", 0.8822, 0.8744, 0.9843], ["Hf", 0.2833, 0.9168, 0.6191], ["Hf", 0.2991, 0.2187, 0.8366], ["O", 0.3593, 0.0948, 0.6238], ["O", 0.6164, 0.6214, 0.9852], ["O", 0.5724, 0.6315, 0.5888], ["O", 0.4374, 0.8225, 0.6027], ["O", 0.1098, 0.3014, 0.8137], ["O", 0.9903, 0.2421, 0.6908], ["O", 0.7291, 0.0446, 0.8153], ["O", 0.69, 0.8345, 0.6652], ["O", 0.0012, 0.8902, 0.6797], ["O", 0.1645, 0.076, 0.7125], ["Hf", 0.5088, 0.1951, 0.6342], ["Hf", 0.523, 0.7253, 0.7784], ["O", 0.2006, 0.2812, 0.5257], ["O", 0.4601, 0.8465, 0.8251], ["Hf", 0.0696, 0.1907, 0.7574], ["O", 0.8565, 0.8028, 0.8267], ["O", 0.3697, 0.3878, 0.9791], ["Hf", 0.7991, 0.2426, 0.5709], ["O", 0.4566, 0.1442, 0.8369], ["O", 0.1985, 0.1025, 0.8778], ["Hf", 0.8071, 0.3577, 0.9137], ["Hf", 0.0563, 0.4142, 0.6865], ["O", 0.4474, 0.7647, 0.9461], ["Hf", 0.5542, 0.0056, 0.8185], ["O", 0.4508, 0.4232, 0.8644], ["O", 0.8157, 0.0684, 0.556], ["Hf", 0.8349, 0.7838, 0.5555], ["O", 0.1254, 0.117, 0.979], ["Hf", 0.2956, 0.6889, 0.7061], ["O", 0.211, 0.5147, 0.8296], ["O", 0.7612, 0.0275, 0.7222], ["O", 0.1806, 0.7968, 0.5957], ["O", 0.8063, 0.1454, 0.6398], ["Hf", 0.3033, 0.4885, 0.8872], ["Hf", 0.5211, 0.7548, 0.5403], ["O", 0.4666, 0.3703, 0.6123], ["Hf", 0.12, 0.9068, 0.7251], ["O", 0.658, 0.5772, 0.6713], ["O", 0.9645, 0.5641, 0.8813], ["Hf", 0.3512, 0.4342, 0.6571], ["O", 0.0523, 0.9924, 0.522], ["O", 0.4881, 0.1982, 0.9467], ["Hf", 0.5919, 0.4687, 0.8284], ["Hf", 0.0976, 0.3717, 0.5681], ["O", 0.3967, 0.6139, 0.6564], ["Hf", 0.8236, 0.6517, 0.8613], ["O", 0.9781, 0.0932, 0.8534], ["O", 0.7267, 0.2523, 0.9559], ["O", 0.4942, 0.8949, 0.5008], ["O", 0.2208, 0.5187, 0.6978], ["O", 0.8897, 0.2091, 0.7659], ["O", 0.7084, 0.0105, 0.9562], ["Hf", 0.2249, 0.7171, 0.8215], ["Mg", 0.5698, 0.4664, 0.5693], ["O", 0.5744, 0.0333, 0.6544], ["Hf", 0.8686, 0.786, 0.6648], ["O", 0.3962, 0.3691, 0.485], ["O", 0.6999, 0.7197, 0.5103], ["Hf", 0.7126, 0.0042, 0.6048], ["O", 0.2638, 0.9253, 0.961], ["O", 0.8723, 0.8986, 0.6068], ["O", 0.5098, 0.069, 0.751], ["O", 0.8648, 0.8648, 0.4871], ["O", 0.6409, 0.8651, 0.7728], ["O", 0.5749, 0.9665, 0.8844], ["Hf", 0.5499, 0.7154, 0.6441], ["Hf", 0.4747, 0.2485, 0.7436], ["Mg", 0.8295, 0.1872, 0.8274], ["O", 0.0388, 0.4751, 0.7536], ["O", 0.2691, 0.8609, 0.6823], ["O", 0.1743, 0.3047, 0.7228], ["O", 0.1899, 0.3382, 0.636], ["O", 0.062, 0.6657, 0.8088], ["O", 0.3226, 0.6729, 0.8785], ["Hf", 0.6046, 0.9489, 0.7108], ["O", 0.0045, 0.9864, 0.7736], ["Hf", 0.8171, 0.5095, 0.6366], ["O", 0.2507, 0.5617, 0.9493], ["Mg", 0.2262, 0.4301, 0.7651], ["O", 0.5528, 0.6455, 0.8402], ["Hf", 0.8284, 0.9246, 0.7811], ["Mg", 0.9966, 0.0528, 0.5788], ["Hf", 0.213, 0.1691, 0.6595], ["O", 0.3762, 0.244, 0.6845], ["O", 0.729, 0.4072, 0.5944], ["O", 0.6156, 0.5716, 0.7673], ["O", 0.6069, 0.343, 0.7772], ["Hf", 0.1208, 0.9858, 0.8348], ["O", 0.4884, 0.781, 0.7116], ["O", 0.2195, 0.3301, 0.8886], ["Hf", 0.1575, 0.6711, 0.5521], ["O", 0.8049, 0.3961, 0.6944], ["O", 0.7102, 0.2384, 0.8722], ["O", 0.4626, 0.4329, 0.7108], ["Hf", 0.2367, 0.7694, 0.9313], ["O", 0.2091, 0.1067, 0.7957], ["O", 0.2028, 0.8712, 0.7887], ["O", 0.6237, 0.1673, 0.5858], ["O", 0.8541, 0.7866, 0.7355], ["Hf", 0.0634, 0.2271, 0.8854], ["O", 0.144, 0.0458, 0.6188]]}, "definitions": "The barrier for holes is the channel's valence edge less the insulator's, and that for electrons is the insulator's conduction edge less the channel's. By our own rule, the glass's valence edge passes over one filled level for every 20 anions, which in oxides usually puts it 0.2 to 0.7 eV under the highest, and with nitrogen can put it further. Its conduction edge passes over up to as many empty levels that are spread over fewer than ten atoms.", "run_times": ["r²SCAN and HSE06 on the channel's crystal in our DFT code (8 atoms): 227 s on 16 vCPUs (AMD EPYC).", "melt, quench and vibrations of the glass with PET-MAD, 6 runs (104 atoms): 1,799 to 2,653 s each on 4 vCPUs (AMD EPYC).", "r²SCAN relaxation of the glass in our DFT code, 6 runs (104 atoms): 200 to 712 s each on 16 vCPUs (AMD EPYC).", "levels of the glass in our DFT code, once with HSE06 and twice with dielectric-dependent PBE0, 6 runs (104 atoms): 451 to 629 s each on 16 vCPUs (AMD EPYC).", "melt and quench of the insulator on the channel with PET-MAD, 10 runs (223 atoms): 911 to 1,420 s each on 16 vCPUs (AMD EPYC, Intel Xeon).", "r²SCAN relaxation of the stack in our DFT code, 10 runs (223 atoms): 281 to 754 s each on 16 vCPUs (Intel Xeon)."]}